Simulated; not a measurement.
{"formula": "MgSnN2", "space_group": "Pna2_1", "property": "pair of antisites", "of": {"defect": "Mg and Sn on each other's sites", "charge": 0}, "method": {"name": "r²SCAN supercell, relaxed in a fixed cell", "program": "dft", "known_error": "It wasn't checked against measurement; in our tests larger cells changed it by up to 0.52 eV, and may change it by more where the two atoms aren't neighbours or leave their sites."}, "notes": ["Two nearby atoms of unlike elements, from among Mg and Sn, were exchanged in a supercell of 64 atoms that repeats every 10.6 Å, and all atoms were relaxed in the fixed cell.", "Only the neutral defect was calculated, though in a crystal with a gap a charged one may cost less.", "The values leave out spin–orbit coupling.", "The remaining notes are on the crystal's structure and ground state.", "The gap in r²SCAN is typically 20 to 30% too narrow, by our tests."], "structure": {"cell": {"a": 5.913, "b": 6.878, "c": 5.477}, "sites": [["Mg", "4a", 0.0831, 0.1246, 0], ["Sn", "4a", 0.0834, 0.6257, 0.0029], ["N", "4a", 0.0788, 0.6221, 0.382], ["N", "4a", 0.0852, 0.1276, 0.3843]], "relaxed_in": "r²SCAN", "starting_structure": "a calculated one from the Materials Project"}, "values": {"energy_to_exchange_two_nearby_atoms_eV": 1.3}, "ground_state": {"method": "r²SCAN", "program": "dft", "energy_above_hull_meV_per_atom": 0, "magnetic_order": "none"}, "notes_on_the_results": {"notes": ["The cheapest pair is Mg–Sn (3.39 Å), whose exchange takes 1.30 eV.", "The mean distance to the atoms that were nearest to each site goes from 2.10 to 2.08 Å with Sn on Mg's site (4 N) and from 2.07 to 2.09 Å with Mg on Sn's site (4 N).", "The crystal's gap in r²SCAN is 1.58 eV, and the swap leaves no level deep in it, and no free electrons or holes. Its filled levels lie up to about 0.2 eV above the valence band.", "A learned potential (PET-OMat) gave DFT its first guesses, and found no other low minimum by pushing the atoms around this pair, leaving aside any in which it goes back. Also relaxed: Mg–Sn (3.45 Å), at the same energy; Mg–Sn (3.36 Å), at the same energy; Mg–Sn (3.43 Å), 0.03 eV higher; Mg–Sn (3.42 Å), 0.06 eV higher."]}, "run_times": {"this_property": ["The learned potential PET-OMat, relaxations of a supercell with an antisite pair (64 atoms, 5 defect positions): 32 s on 16 vCPUs (AMD EPYC).", "r²SCAN relaxation in a fixed cell, 6 runs (64 atoms, 8 k-points): from 19 s (4 steps) to 25 s (5 steps) on 16 vCPUs (AMD EPYC), summing to 2.3 min.", "r²SCAN single point, 15 runs (64 atoms): from 21 s (8 k-points, spin-polarised) to 45 s (3×3×3 k-mesh) on 16 vCPUs (AMD EPYC), summing to 7.3 min.", "r²SCAN single point, 2 runs (16 atoms): 9 s (32 k-points) and 29 s (108 k-points) on 4 vCPUs (Intel Xeon).", "Together these used 2.7 vCPU-hours.", "Its runs, timed or not, include those on the perfect crystal."]}}